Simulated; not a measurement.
{"formula": "Ba3InTe2O9", "space_group": "P-3m1", "property": "orbital make-up of the electronic states", "method": {"name": "r²SCAN, with Löwdin's projections of the states", "program": "our DFT code", "known_error": "In our tests on 61 crystals, our DFT code and VASP agreed within 0.05 eV on a centre and 1 point on a share nine times in ten, but another choice of orbitals often changes a share by 10 to 60% of itself, and typically moves a centre by 0.1 eV, or by 0.3 for an early metal's d and 0.7 for a metal's p."}, "notes": ["Our DFT code projects the states on free atoms' orbitals, made orthogonal by Löwdin's method, and our own script averages over energy, so counts and shares are approximate.", "A shell's centre is the mean energy of the middle 80% of its filled states, over all its element's atoms, and its marks are the means around their 10% and 90% points. Its count includes its share of the bonds, so a formally empty shell has one too.", "What a shell has below the lowest energy that is counted, as in the 2s bands of N, O and F, is left out, so its count can be short.", "Energies are from the Fermi level, and states are counted down to −12 eV, or −17 for Ba 5p, In 5s and Te 5s. A shell may have gaps between its marks, so its centre is a mean and needn't be a level. Weight in a distant band can pull a mark far out, and the centre too.", "Densities of states are of both spins, and are converged to about 5%, except beside narrow peaks and in dips. Those at the Fermi level are averaged over about 0.1 eV, so beside a steep edge they take in its tail.", "The rest of the states lies in shells that aren't named, such as most elements' outer s, or in no orbital, as between the atoms. Most metals' empty p shells aren't projected on, so their neighbours' counts and shares take in part of that weight.", "The empty d shell of Ba is projected on for the shares, and not for the counts.", "The d shell of Ba is wide enough to take in part of the neighbours' states, so its weight at the Fermi level can be too high.", "These states are calculated without spin–orbit coupling, which would split Ba 5p, In 5p and Te 5p."], "caution": "The crystal's structure or ground state is in some doubt; see the notes after the results.", "values": {"filled_shells": {"Ba 5p": {"electrons_per_atom": 5.9, "centre_eV": -13.3, "lower_mark_eV": -13.5, "upper_mark_eV": -12.8}, "In 5s": {"electrons_per_atom": 0.6, "centre_eV": -6.96, "lower_mark_eV": -10.4, "upper_mark_eV": -1.1}, "In 5p": {"electrons_per_atom": 0.7, "centre_eV": -5.75, "lower_mark_eV": -8.2, "upper_mark_eV": -2.6}, "Te 5s": {"electrons_per_atom": 1.4, "centre_eV": -9.52, "lower_mark_eV": -13.3, "upper_mark_eV": -0.7}, "Te 5p": {"electrons_per_atom": 1.6, "centre_eV": -7.03, "lower_mark_eV": -8.5, "upper_mark_eV": -3.7}, "O 2p": {"electrons_per_atom": 5.0, "centre_eV": -4.3, "lower_mark_eV": -7.1, "upper_mark_eV": -3.0}}, "states_at_the_fermi_level_per_eV_per_atom": 0.19, "mean_states_per_eV_per_atom_in_ranges_from_the_fermi_level": {"−1.5 to 0 eV": 0.085, "−0.3 to 0 eV": 0.19, "0 to 0.3 eV": 0.13, "0 to 1.5 eV": 0.047}, "shares_at_the_fermi_level_percent": {"O 2p": 53, "Te 5s": 26, "Te 5p": 6, "In 5s": 4, "In 5p": 3, "the rest": 8}, "states_at_the_fermi_level_per_eV_per_atom_of_its_element": {"Ba 5d": 0.004, "In 5s": 0.11, "In 5p": 0.081, "Te 5s": 0.36, "Te 5p": 0.089, "O 2p": 0.16}}, "structure": {"cell": {"a": 5.996, "c": 7.344}, "sites": [["Ba", "1a", 0, 0, 0], ["Ba", "2d", "1/3", "2/3", 0.331], ["In", "1b", 0, 0, 0.5], ["Te", "2d", "1/3", "2/3", 0.8253], ["O", "3e", 0.5, 0, 0], ["O", "6i", 0.1722, 0.8278, 0.6679]], "relaxed_in": "r²SCAN", "starting_structure": "a calculated one from the Alexandria database"}, "ground_state": {"method": "r²SCAN", "program": "our DFT code", "energy_above_hull_meV_per_atom": 122, "magnetic_order": "none"}, "notes_on_the_results": {"notes": ["Within 1.5 eV of the Fermi level the density of states, per eV and atom and averaged over about 0.1 eV, is highest (0.23) at −0.10 eV. It stays above half of that from −0.28 to +0.18 eV. Unaveraged, it is under 0.002, as in a gap or a very light band, from about +0.87 to +1.17 eV.", "The remaining notes are on the crystal's structure and ground state.", "By the formula's charges, its Te has a partly filled s shell, so in the real crystal those ions may split into two valences and open a gap. In our tests BaBiO₃, SrBiO₃ and BiO₂ were metals with one Bi site, but had gaps in lower forms with two."]}, "run_times": {"this_property": ["Our DFT code, r²SCAN single point with density of states, 2 runs (15 atoms, 245 k-points, 1,521-point k-mesh for the density of states): 16 to 19 s each on 16 vCPUs (AMD EPYC).", "Of these, the runs added for the analysis of the shells (methods run: r²SCAN) used 4.3 vCPU-minutes.", "Of these, the runs added for the analysis of the Fermi level (methods run: r²SCAN) used 5.1 vCPU-minutes.", "A calculation may also rest on runs that weren't added for it."]}}